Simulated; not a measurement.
{"formula": "C8H7Cl4N2O2", "space_group": "P2_1/m", "property": "Bader charges", "method": {"name": "r²SCAN+rVV10, with Bader's analysis of the density", "program": "our DFT code", "known_error": "In our tests on over 100 crystals, our DFT code's and VASP's mean charges of an element differed by 0.01 e in the median, and by about 0.3 e at most, in perchlorates, where our DFT code's match a calculation with all the electrons."}, "notes": ["Sites are numbered by element in the order of the structure's list, and are given only where an element's atoms differ by 0.05 e or more.", "A Bader charge is not an oxidation state: in a salt it's usually smaller, and in an alloy it also counts how the atoms share the space.", "Our own script averages the atoms' charges, and gives any maximum of the density on a bond between two like atoms of a non-metal or metalloid to those atoms.", "Electrons between the atoms, as in an electride, count as an atom's unless the density has a maximum there."], "structure": {"cell": {"a": 3.723, "b": 16.457, "c": 8.769, "beta": 101.12}, "sites": [["C", "2e", 0.2095, 0.25, 0.2283], ["C", "2e", 0.2929, 0.25, 0.075], ["C", "4f", 0.2943, 0.5734, 0.5171], ["C", "4f", 0.3354, 0.5431, 0.3663], ["C", "4f", 0.4728, 0.5265, 0.6502], ["H", "2e", 0.3954, 0.25, 0.7463], ["H", "2e", 0.4672, 0.25, 0.3126], ["H", "2e", 0.5942, 0.25, 0.589], ["H", "4f", 0.0547, 0.1956, 0.2462], ["H", "4f", 0.2017, 0.1988, 0.5826], ["O", "4f", 0.1155, 0.6367, 0.5327], ["N", "2e", 0.3515, 0.25, 0.626], ["N", "2e", 0.3681, 0.25, 0.9534], ["Cl", "4f", 0.135, 0.6001, 0.2089], ["Cl", "4f", 0.4349, 0.5625, 0.8294]], "relaxed_in": "r²SCAN+rVV10", "starting_structure": "a measured one from the Crystallography Open Database"}, "values": {"mean_charges_e": {"C": 0.42, "H": 0.34, "O": -1.22, "N": -1.29, "Cl": -0.18}, "charges_of_unlike_sites_e": {"C1": 0.04, "C2": 0.97, "C3": 0.96, "C4": 0.09, "C5": 0.11, "H1": 0.53, "H2": 0.1, "H3": 0.45, "H4": 0.13, "H5": 0.52, "N1": -1.21, "N2": -1.37}, "mean_basin_volumes_Å3": {"C": 8.3, "H": 3.6, "O": 15.2, "N": 17.8, "Cl": 26.6}}, "ground_state": {"method": "r²SCAN+rVV10", "program": "our DFT code", "energy_above_hull_meV_per_atom": 259, "magnetic_order": "none"}, "notes_on_the_results": {"notes": ["The remaining notes are on the crystal's structure and ground state.", "The ground state's Fermi level lies about 0.7 eV above a gap of about 0.6 eV, with 2 electrons between them for every 46 atoms, and about 0.7 eV below a gap of about 2.0 eV, with 2 holes between them for every 46 atoms."]}, "run_times": {"this_property": ["Our DFT code, r²SCAN+rVV10 single point with Bader charges (46 atoms, 195 k-points): 55 s on 16 vCPUs (AMD EPYC)."]}}